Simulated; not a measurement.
{"material": "Si₀.₀₉₃₇₅Ge₀.₉₀₆₂₅/GaAs on GaAs(110)", "family": "junctions between semiconductors of different families", "design": {"substrate": "GaAs", "face": "110", "first": "Si0.09375Ge0.90625", "second": "GaAs"}, "junction": "Si₀.₀₉₃₇₅Ge₀.₉₀₆₂₅/GaAs on GaAs(110)", "substrate": "GaAs", "face": "110", "method": "VASP. Each layer is strained to the substrate's lattice and relaxed in r²SCAN+rVV10. Its band edges are HSE06's, plus the shift that spin–orbit coupling gives the valence edge in r²SCAN. A superlattice of the two, relaxed in r²SCAN, lines them up. An alloy's conduction edge is the centre of its lowest unfolded valley. Its valence edge comes from the centre of its cell's three top levels, split again by the standard three-band formula, with its parents' calculated splitting under this strain and the cell's own strength of spin–orbit coupling.", "check_against_measurements": {"summary": "Against 14 measured junctions between families, the barrier for holes missed by 0.38 eV on average and by up to 0.75. Ten have germanium or its tin alloy as one side, six of them from one laboratory, and all ten steps came out too large in size. Only two join a III–V to a II–VI, and both came out about 0.2 eV too small. The other two, with silicon and copper chloride, came out 0.6 eV too small, and silicon-rich layers were left out of these rules after that was seen. Ten were measured on (001), where the offset depends on the interface's make-up, and all were calculated on (110). Barriers for electrons missed by 0.34 on average, their changes were no better than predicting none, and the gaps weren't scored.", "properties": {"barrier for holes": {"bar": "missed, with values 0.38 eV off on average against a bar of 0.34, though its error in a change is 0.17 where predicting no change has 0.49", "least_change_taken_as_resolved": "0.65 eV"}}, "failed": {"barrier for electrons": "an error in a change of 0.34 eV, against a bar of 0.17 and 0.33 for predicting no change"}}, "limits": "The atoms are at rest and the interfaces abrupt. Each layer is taken as coherent and uniform, whether or not it could be grown so. This method's gaps are mostly too small, by up to about 0.3 eV in cubic III–V compounds, 0.5 in cubic II–VI ones and 0.9 in ZnO, so it can close a narrow gap that is really open. Real interfaces between families mix and dope each other, which is left out. Against the centre of the top levels in cells of 256 atoms, in r²SCAN without spin–orbit coupling, an alloy's valence edge was mostly within 0.04 eV, but up to 0.12 too low in alloys of very unlike anions, whose highest, partly localised level lay up to 0.18 above it. The small cell also mixes the valleys, so the conduction edge can lie 0.3 eV above the cell's lowest level, and is then uncertain by about 0.1.", "definition": "A barrier is the step in energy that a carrier meets in passing from the first layer into the second, as the mean of the superlattice's two interfaces. For electrons it is the second layer's conduction edge less the first's, and for holes the first layer's valence edge less the second's.", "barriers_eV": {"HSE06": {"electrons": 0.027, "holes": 0.565}, "HSE06 with spin–orbit coupling": {"electrons": 0.027, "holes": 0.533}}, "alignment_as_calculated": "of type I, with both carriers in the first layer, though its smaller barrier is near enough to zero for the method's error to change the type", "first_layer": {"material": "Si0.09375Ge0.90625", "cell": "one special quasirandom structure of 32 atoms", "unstrained_a_by_Vegards_law_A": 5.63, "mean_strain_in_plane_percent": 0.37, "strain_along_growth_axis_percent": -0.21, "mean_tensile_stress_in_plane_GPa": 0.7, "mean_bond_lengths_A": {"Ge–Ge": 2.449, "Si–Ge": 2.413, "Si–Si": 2.371}, "band_gap_eV": {"HSE06": 0.821, "HSE06 with spin–orbit coupling": 0.745}, "HSE06_valleys_above_conduction_edge_eV": {"L": [0.02, 0.0, 0.06, 0.07], "Δ": [0.19, 0.19, 0.2], "Γ": [0.26], "X": [0.32, 0.34, 0.31]}, "splitting_of_top_two_valence_bands_from_its_parents_under_this_strain_eV": 0.031, "small_cells_own_highest_level_above_the_valence_edge_eV": 0.005, "structure_before_relaxing": {"cell_A": [[7.992, 0.0, 0.0], [0.0, 11.302, 0.0], [0.0, 0.0, 7.944]], "symbols": ["Si", "Si", "Ge", "Ge", "Ge", "Ge", "Si", "Ge", "Ge", "Ge", "Ge", "Ge", "Ge", "Ge", "Ge", "Ge", "Ge", "Ge", "Ge", "Ge", "Ge", "Ge", "Ge", "Ge", "Ge", "Ge", "Ge", "Ge", "Ge", "Ge", "Ge", "Ge"], "positions_A": [[0.0, 0.0, 0.993], [0.0, 1.413, 2.979], [1.998, 2.826, 2.979], [1.998, 4.238, 0.993], [0.0, 0.0, 4.965], [0.0, 1.413, 6.951], [1.998, 2.826, 6.951], [1.998, 4.238, 4.965], [0.0, 5.651, 0.993], [0.0, 7.064, 2.979], [1.998, 8.476, 2.979], [1.998, 9.889, 0.993], [0.0, 5.651, 4.965], [0.0, 7.064, 6.951], [1.998, 8.476, 6.951], [1.998, 9.889, 4.965], [3.996, 0.0, 0.993], [3.996, 1.413, 2.979], [5.994, 2.826, 2.979], [5.994, 4.238, 0.993], [3.996, 0.0, 4.965], [3.996, 1.413, 6.951], [5.994, 2.826, 6.951], [5.994, 4.238, 4.965], [3.996, 5.651, 0.993], [3.996, 7.064, 2.979], [5.994, 8.476, 2.979], [5.994, 9.889, 0.993], [3.996, 5.651, 4.965], [3.996, 7.064, 6.951], [5.994, 8.476, 6.951], [5.994, 9.889, 4.965]]}, "structure_after_relaxing": {"cell_A": [[7.992, 0.0, 0.0], [0.0, 11.302, 0.0], [0.0, 0.0, 7.946]], "symbols": ["Si", "Si", "Ge", "Ge", "Ge", "Ge", "Si", "Ge", "Ge", "Ge", "Ge", "Ge", "Ge", "Ge", "Ge", "Ge", "Ge", "Ge", "Ge", "Ge", "Ge", "Ge", "Ge", "Ge", "Ge", "Ge", "Ge", "Ge", "Ge", "Ge", "Ge", "Ge"], "positions_A": [[0.004, 0.027, 1.015], [0.001, 1.393, 2.953], [1.967, 2.794, 2.975], [1.994, 4.21, 0.97], [0.004, 0.028, 4.943], [0.028, 1.415, 6.98], [1.993, 2.817, 6.956], [1.99, 4.204, 4.989], [0.005, 5.641, 0.989], [0.005, 7.059, 2.98], [1.994, 8.481, 2.976], [1.966, 9.921, 0.998], [0.005, 5.641, 4.97], [-0.0, 7.066, 6.952], [1.989, 8.488, 6.957], [1.992, 9.898, 4.962], [3.991, 0.004, 0.989], [3.995, 1.415, 2.979], [6.026, 2.794, 2.974], [5.998, 4.234, 0.996], [3.991, 0.004, 4.97], [3.968, 1.438, 6.953], [5.999, 2.816, 6.956], [6.003, 4.227, 4.961], [3.991, 5.636, 0.993], [3.991, 7.065, 2.976], [5.998, 8.481, 2.976], [6.025, 9.928, 0.994], [3.992, 5.635, 4.966], [3.996, 7.073, 6.956], [6.002, 8.489, 6.957], [5.999, 9.905, 4.966]]}}, "second_layer": {"material": "GaAs", "cell": "four atoms", "unstrained_a_by_Vegards_law_A": 5.651, "mean_strain_in_plane_percent": 0.0, "strain_along_growth_axis_percent": -0.0, "mean_tensile_stress_in_plane_GPa": -0.0, "mean_bond_lengths_A": {"Ga–As": 2.447}, "band_gap_eV": {"HSE06": 1.412, "HSE06 with spin–orbit coupling": 1.304}, "HSE06_valleys_above_conduction_edge_eV": {"Γ": [-0.0], "L": [0.35, 0.35, 0.35, 0.35], "Δ": [0.62, 0.62, 0.62], "X": [0.65, 0.65, 0.65]}, "r2SCAN_splitting_of_top_two_valence_bands_eV": 0.0, "structure_before_relaxing": {"cell_A": [[3.996, 0.0, 0.0], [0.0, 5.651, 0.0], [0.0, 0.0, 3.996]], "symbols": ["Ga", "As", "Ga", "As"], "positions_A": [[0.0, 0.0, 0.999], [0.0, 1.413, 2.997], [1.998, 2.826, 2.997], [1.998, 4.238, 0.999]]}, "structure_after_relaxing": {"cell_A": [[3.996, 0.0, 0.0], [0.0, 5.651, 0.0], [0.0, 0.0, 3.996]], "symbols": ["Ga", "As", "Ga", "As"], "positions_A": [[0.0, 0.0, 0.999], [0.0, 1.413, 2.997], [1.998, 2.826, 2.997], [1.998, 4.238, 0.999]]}}, "superlattice_before_relaxing": {"cell_A": [[7.992, 0.0, 0.0], [0.0, 11.302, 0.0], [0.0, 0.0, 31.874]], "symbols": ["Si", "Si", "Ge", "Ge", "Ge", "Ge", "Si", "Ge", "Ge", "Ge", "Ge", "Ge", "Ge", "Ge", "Ge", "Ge", "Ge", "Ge", "Ge", "Ge", "Ge", "Ge", "Ge", "Ge", "Ge", "Ge", "Ge", "Ge", "Ge", "Ge", "Ge", "Ge", "Si", "Si", "Ge", "Ge", "Ge", "Ge", "Si", "Ge", "Ge", "Ge", "Ge", "Ge", "Ge", "Ge", "Ge", "Ge", "Ge", "Ge", "Ge", "Ge", "Ge", "Ge", "Ge", "Ge", "Ge", "Ge", "Ge", "Ge", "Ge", "Ge", "Ge", "Ge", "Ga", "As", "Ga", "As", "Ga", "As", "Ga", "As", "Ga", "As", "Ga", "As", "Ga", "As", "Ga", "As", "Ga", "As", "Ga", "As", "Ga", "As", "Ga", "As", "Ga", "As", "Ga", "As", "Ga", "As", "Ga", "As", "Ga", "As", "Ga", "As", "Ga", "As", "Ga", "As", "Ga", "As", "Ga", "As", "Ga", "As", "Ga", "As", "Ga", "As", "Ga", "As", "Ga", "As", "Ga", "As", "Ga", "As", "Ga", "As", "Ga", "As", "Ga", "As"], "positions_A": [[0.004, 0.027, 1.015], [0.001, 1.393, 2.953], [1.967, 2.794, 2.975], [1.994, 4.21, 0.97], [0.004, 0.028, 4.943], [0.028, 1.415, 6.98], [1.993, 2.817, 6.956], [1.99, 4.204, 4.989], [0.005, 5.641, 0.989], [0.005, 7.059, 2.98], [1.994, 8.481, 2.976], [1.966, 9.921, 0.998], [0.005, 5.641, 4.97], [7.991, 7.066, 6.952], [1.989, 8.488, 6.957], [1.992, 9.898, 4.962], [3.991, 0.004, 0.989], [3.995, 1.415, 2.979], [6.026, 2.794, 2.974], [5.998, 4.234, 0.996], [3.991, 0.004, 4.97], [3.968, 1.438, 6.953], [5.999, 2.816, 6.956], [6.003, 4.227, 4.961], [3.991, 5.636, 0.993], [3.991, 7.065, 2.976], [5.998, 8.481, 2.976], [6.025, 9.928, 0.994], [3.992, 5.635, 4.966], [3.996, 7.073, 6.956], [6.002, 8.489, 6.957], [5.999, 9.905, 4.966], [0.004, 0.027, 8.961], [0.001, 1.393, 10.899], [1.967, 2.794, 10.92], [1.994, 4.21, 8.915], [0.004, 0.028, 12.888], [0.028, 1.415, 14.925], [1.993, 2.817, 14.902], [1.99, 4.204, 12.934], [0.005, 5.641, 8.935], [0.005, 7.059, 10.925], [1.994, 8.481, 10.921], [1.966, 9.921, 8.944], [0.005, 5.641, 12.915], [7.991, 7.066, 14.898], [1.989, 8.488, 14.903], [1.992, 9.898, 12.908], [3.991, 0.004, 8.935], [3.995, 1.415, 10.924], [6.026, 2.794, 10.92], [5.998, 4.234, 8.942], [3.991, 0.004, 12.915], [3.968, 1.438, 14.899], [5.999, 2.816, 14.901], [6.003, 4.227, 12.907], [3.991, 5.636, 8.938], [3.991, 7.065, 10.921], [5.998, 8.481, 10.921], [6.025, 9.928, 8.94], [3.992, 5.635, 12.912], [3.996, 7.073, 14.902], [6.002, 8.489, 14.903], [5.999, 9.905, 12.912], [0.0, 0.0, 16.89], [0.0, 1.413, 18.888], [1.998, 2.826, 18.888], [1.998, 4.238, 16.89], [0.0, 0.0, 20.886], [0.0, 1.413, 22.884], [1.998, 2.826, 22.884], [1.998, 4.238, 20.886], [0.0, 0.0, 24.882], [0.0, 1.413, 26.88], [1.998, 2.826, 26.88], [1.998, 4.238, 24.882], [0.0, 0.0, 28.878], [0.0, 1.413, 30.875], [1.998, 2.826, 30.875], [1.998, 4.238, 28.878], [0.0, 5.651, 16.89], [0.0, 7.064, 18.888], [1.998, 8.476, 18.888], [1.998, 9.889, 16.89], [0.0, 5.651, 20.886], [0.0, 7.064, 22.884], [1.998, 8.476, 22.884], [1.998, 9.889, 20.886], [0.0, 5.651, 24.882], [0.0, 7.064, 26.88], [1.998, 8.476, 26.88], [1.998, 9.889, 24.882], [0.0, 5.651, 28.878], [0.0, 7.064, 30.875], [1.998, 8.476, 30.875], [1.998, 9.889, 28.878], [3.996, 0.0, 16.89], [3.996, 1.413, 18.888], [5.994, 2.826, 18.888], [5.994, 4.238, 16.89], [3.996, 0.0, 20.886], [3.996, 1.413, 22.884], [5.994, 2.826, 22.884], [5.994, 4.238, 20.886], [3.996, 0.0, 24.882], [3.996, 1.413, 26.88], [5.994, 2.826, 26.88], [5.994, 4.238, 24.882], [3.996, 0.0, 28.878], [3.996, 1.413, 30.875], [5.994, 2.826, 30.875], [5.994, 4.238, 28.878], [3.996, 5.651, 16.89], [3.996, 7.064, 18.888], [5.994, 8.476, 18.888], [5.994, 9.889, 16.89], [3.996, 5.651, 20.886], [3.996, 7.064, 22.884], [5.994, 8.476, 22.884], [5.994, 9.889, 20.886], [3.996, 5.651, 24.882], [3.996, 7.064, 26.88], [5.994, 8.476, 26.88], [5.994, 9.889, 24.882], [3.996, 5.651, 28.878], [3.996, 7.064, 30.875], [5.994, 8.476, 30.875], [5.994, 9.889, 28.878]]}, "superlattice_after_relaxing": {"cell_A": [[7.992, 0.0, 0.0], [0.0, 11.302, 0.0], [0.0, 0.0, 31.874]], "symbols": ["Si", "Si", "Ge", "Ge", "Ge", "Ge", "Si", "Ge", "Ge", "Ge", "Ge", "Ge", "Ge", "Ge", "Ge", "Ge", "Ge", "Ge", "Ge", "Ge", "Ge", "Ge", "Ge", "Ge", "Ge", "Ge", "Ge", "Ge", "Ge", "Ge", "Ge", "Ge", "Si", "Si", "Ge", "Ge", "Ge", "Ge", "Si", "Ge", "Ge", "Ge", "Ge", "Ge", "Ge", "Ge", "Ge", "Ge", "Ge", "Ge", "Ge", "Ge", "Ge", "Ge", "Ge", "Ge", "Ge", "Ge", "Ge", "Ge", "Ge", "Ge", "Ge", "Ge", "Ga", "As", "Ga", "As", "Ga", "As", "Ga", "As", "Ga", "As", "Ga", "As", "Ga", "As", "Ga", "As", "Ga", "As", "Ga", "As", "Ga", "As", "Ga", "As", "Ga", "As", "Ga", "As", "Ga", "As", "Ga", "As", "Ga", "As", "Ga", "As", "Ga", "As", "Ga", "As", "Ga", "As", "Ga", "As", "Ga", "As", "Ga", "As", "Ga", "As", "Ga", "As", "Ga", "As", "Ga", "As", "Ga", "As", "Ga", "As", "Ga", "As", "Ga", "As"], "positions_A": [[-0.0, 0.056, 1.039], [0.001, 1.474, 2.943], [1.964, 2.878, 2.988], [1.994, 4.263, 0.974], [0.004, 0.102, 4.932], [0.029, 1.488, 6.97], [1.992, 2.891, 6.968], [1.99, 4.276, 5.003], [-0.001, 5.676, 1.016], [0.003, 7.148, 2.973], [1.994, 8.568, 2.976], [1.956, 9.953, 0.963], [0.005, 5.714, 4.96], [7.991, 7.138, 6.946], [1.989, 8.561, 6.964], [1.992, 9.972, 4.969], [3.996, 0.017, 1.015], [3.996, 1.499, 2.963], [6.028, 2.877, 2.977], [5.998, 4.262, 0.964], [3.99, 0.081, 4.958], [3.967, 1.512, 6.947], [5.999, 2.889, 6.963], [6.003, 4.299, 4.968], [3.997, 5.668, 1.028], [3.994, 7.155, 2.971], [5.999, 8.568, 2.987], [6.035, 9.95, 0.969], [3.991, 5.708, 4.957], [3.996, 7.146, 6.949], [6.003, 8.563, 6.965], [5.999, 9.982, 4.977], [0.005, 0.1, 8.948], [0.002, 1.464, 10.88], [1.966, 2.866, 10.932], [1.994, 4.283, 8.926], [0.005, 0.112, 12.867], [0.036, 1.467, 14.911], [1.998, 2.859, 14.885], [1.991, 4.285, 12.945], [0.005, 5.714, 8.929], [0.005, 7.132, 10.92], [1.993, 8.555, 10.933], [1.965, 9.994, 8.952], [0.006, 5.725, 12.914], [7.991, 7.091, 14.933], [1.996, 8.501, 14.87], [1.992, 9.983, 12.92], [3.991, 0.077, 8.929], [3.995, 1.487, 10.919], [6.027, 2.865, 10.931], [5.998, 4.306, 8.951], [3.991, 0.09, 12.917], [3.96, 1.469, 14.934], [5.994, 2.844, 14.875], [6.002, 4.312, 12.915], [3.991, 5.709, 8.931], [3.991, 7.14, 10.91], [5.999, 8.555, 10.933], [6.027, 10.001, 8.949], [3.99, 5.714, 12.896], [3.996, 7.089, 14.917], [5.996, 8.502, 14.869], [5.999, 9.99, 12.924], [0.005, -0.016, 16.85], [-0.001, 1.329, 18.898], [1.998, 2.736, 18.882], [1.998, 4.173, 16.879], [-0.0, -0.074, 20.896], [-0.0, 1.341, 22.893], [1.998, 2.755, 22.874], [1.997, 4.166, 20.872], [0.0, -0.069, 24.893], [-0.0, 1.341, 26.899], [1.998, 2.754, 26.868], [1.997, 4.166, 24.871], [-0.0, -0.09, 28.892], [-0.0, 1.349, 30.899], [1.996, 2.798, 30.906], [1.997, 4.155, 28.867], [0.002, 5.622, 16.866], [0.002, 6.979, 18.902], [1.998, 8.39, 18.893], [1.999, 9.848, 16.919], [-0.0, 5.578, 20.897], [0.0, 6.993, 22.89], [1.997, 8.406, 22.88], [1.998, 9.816, 20.882], [0.0, 5.58, 24.882], [0.0, 6.991, 26.88], [1.998, 8.402, 26.866], [1.998, 9.819, 24.874], [-0.0, 5.566, 28.87], [0.0, 7.025, 30.844], [1.99, 8.467, 30.906], [2.0, 9.807, 28.859], [3.99, -0.013, 16.865], [3.997, 1.331, 18.908], [5.994, 2.74, 18.895], [5.993, 4.197, 16.919], [3.996, -0.075, 20.899], [3.996, 1.342, 22.89], [5.994, 2.754, 22.88], [5.994, 4.166, 20.884], [3.996, -0.07, 24.884], [3.996, 1.342, 26.88], [5.993, 2.754, 26.868], [5.994, 4.167, 24.873], [3.996, -0.085, 28.868], [3.996, 1.371, 30.845], [5.995, 2.798, 30.901], [5.994, 4.156, 28.864], [3.994, 5.625, 16.858], [3.994, 6.978, 18.899], [5.994, 8.391, 18.885], [5.992, 9.859, 16.911], [3.996, 5.578, 20.896], [3.995, 6.993, 22.891], [5.994, 8.405, 22.879], [5.994, 9.814, 20.879], [3.996, 5.579, 24.885], [3.996, 6.989, 26.886], [5.994, 8.402, 26.866], [5.994, 9.819, 24.873], [3.996, 5.571, 28.885], [3.996, 7.037, 30.865], [6.001, 8.467, 30.908], [5.992, 9.806, 28.86]]}, "run_times": ["r²SCAN+rVV10 relaxation of a strained layer in VASP, 2 runs (4 to 32 atoms): 31 to 2,188 s each on 16 vCPUs (AMD EPYC, Intel Xeon).", "r²SCAN and HSE06 levels of a strained layer in VASP, 2 runs (4 to 32 atoms): 118 to 3,160 s each on 16 vCPUs (AMD EPYC, Intel Xeon).", "r²SCAN levels of a strained layer, without and with spin–orbit coupling, in VASP, 2 runs (4 to 32 atoms): 30 to 796 s each on 16 vCPUs (AMD EPYC, Intel Xeon).", "r²SCAN relaxation of the superlattice in VASP (128 atoms): 1,219 s on 60 vCPUs (Intel Xeon)."]}